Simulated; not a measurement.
{"formula": "SrAgRhF6", "space_group": "P312", "property": "elastic stiffness", "method": {"name": "r²SCAN, from the stresses under strains of about 1% with the atoms relaxed, at 0 K", "program": "dft", "known_error": "In our tests of r²SCAN on semiconductors and insulators without moments, the bulk modulus was typically 6% from the measured one (167 crystals), and the shear modulus 4%, mostly too high (57)."}, "notes": ["The constants are the independent ones, in Voigt's notation, with x along a and y in the plane of a and b.", "The first three moduli are a polycrystal's, as Hill's means of Reuss's and Voigt's bounds, and they give the sound speeds and the Debye temperature. The hydrostatic bulk modulus is a single crystal's, in the limit of zero pressure. The minimum conductivity is Cahill's estimate of what vibrations alone would carry in the same solid fully disordered, at high temperature, and isn't the crystal's.", "An elastically stable crystal can still have unstable vibrations.", "The remaining notes are on the crystal's structure and ground state.", "r²SCAN puts Cu's and Ag's filled d levels too high, so such a compound's gap is typically 1 to 2 eV too narrow, and can close."], "values": {"bulk_modulus_GPa": 59.9, "shear_modulus_GPa": 15.4, "young_modulus_GPa": 42.5, "poisson_ratio": 0.38, "elastically_stable": true, "elastic_constants_GPa": {"C11": 90.1, "C12": 68.3, "C13": 51.4, "C33": 56.2, "C44": 26.9, "C15": 2.9}, "density_g_per_cm3": 4.78, "hydrostatic_bulk_modulus_GPa": 55.5, "bulk_modulus_bounds_GPa": [55.5, 64.3], "shear_modulus_bounds_GPa": [13.5, 17.3], "universal_anisotropy_index": 1.6, "bulk_over_shear_modulus": 3.89, "young_moduli_along_x_y_z_GPa": [31.9, 31.9, 22.8], "linear_compressibilities_along_x_y_z_per_TPa": [1.33, 1.33, 15.4], "longitudinal_sound_speed_km_per_s": 4.1, "transverse_sound_speed_km_per_s": 1.79, "mean_sound_speed_km_per_s": 2.03, "debye_temperature_K": 240, "minimum_lattice_thermal_conductivity_W_per_m_K": 0.68}, "structure": {"cell": {"a": 5.774, "c": 4.96}, "sites": [["Ag", "1a", 0, 0, 0], ["Sr", "1d", "1/3", "2/3", 0.5], ["Rh", "1e", "2/3", "1/3", 0], ["F", "6l", 0.3882, 0.0447, 0.7728]], "relaxed_in": "r²SCAN", "starting_structure": "a calculated one from the Alexandria database"}, "ground_state": {"method": "r²SCAN", "program": "dft", "energy_above_hull_meV_per_atom": 49, "magnetic_order": "none"}, "run_times": {"this_property": ["r²SCAN relaxation in a fixed cell for the elastic constants, 4 runs (9 atoms, 150 k-points): from 11 s to 14 s (both of those: 4 steps) on 16 vCPUs (AMD EPYC), summing to 50 s.", "r²SCAN relaxation in a fixed cell for the elastic constants (9 atoms, 150 k-points, 2 steps): 13 s on 4 vCPUs (AMD EPYC).", "Together these used 14 vCPU-minutes."]}}